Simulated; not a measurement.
{"formula": "Ba4SbPO", "space_group": "I4mm", "property": "Seebeck coefficient against doping and temperature", "of": {"carriers": "holes"}, "method": {"name": "Boltzmann equation at a constant relaxation time, on r²SCAN's bands with spin–orbit coupling and without rVV10", "program": "The DFT code and BoltzTraP2 26.3.1", "known_error": "In our tests on 18 doped crystals with gaps under 1 eV in r²SCAN, it missed 76 measured coefficients by 24 μV/K in the median, and nine in ten by under 100. Our checks add no k-points between the lines that a note describes, so a value can occasionally be off by several times what they show, above all where many bands cross near an edge, as in a supercell."}, "notes": ["Each mass is that of one parabolic band with as many holes and the same conductivity or Seebeck coefficient. Those are of the holes alone, and count the undoped crystal's own among them.", "The values without an axis are for grains of all orientations side by side.", "While one sign of carrier conducts, the coefficient depends on how the relaxation time changes with energy, and not on its length. The second set of values has scattering in proportion to the density of states, which in doped crystals missed measurements by more, nearly always falling short, and sometimes had the wrong sign.", "Doping only moves the Fermi level in the static crystal's bands, which is crude at 10²¹ per cm³. Phonon drag and polarons are left out, and whether the crystal can be so doped or so heated isn't calculated.", "The remaining notes are on the crystal's structure and ground state.", "Without spin–orbit coupling, a narrow gap in r²SCAN+rVV10 of a compound of Sb, Te, Hg or Tl can be too wide as well as too narrow.", "With spin–orbit coupling a gap in r²SCAN+rVV10 is usually too narrow, so it needn't be nearer the real one than the gap without."], "caution": "Some of these results are doubtful; see the notes after them.", "values": {"net_doping_per_cm3": [1e+18, 1e+19, 1e+20, 1e+21], "seebeck_coefficient_microvolt_per_K": {"300 K": [386, 200, 74, 39], "600 K": [500, 307, 146, 75], "900 K": [468, 392, 216, 108]}, "seebeck_coefficient_with_scattering_by_density_of_states_microvolt_per_K": {"300 K": [324, 140, 17, -29], "600 K": [419, 225, 57, -33], "900 K": [310, 289, 108, -19]}, "seebeck_coefficient_by_axis_microvolt_per_K": {"a": {"300 K": [386, 200, 75, 36], "600 K": [501, 308, 147, 71], "900 K": [468, 392, 216, 105]}, "c": {"300 K": [388, 201, 59, 74], "600 K": [492, 298, 135, 110], "900 K": [467, 391, 221, 139]}}, "conductivity_over_relaxation_time_1e18_per_ohm_m_s": {"300 K": [0.071, 0.67, 5.1, 21], "600 K": [0.053, 0.52, 4.2, 20], "900 K": [0.043, 0.37, 3.2, 18]}, "conductivity_over_relaxation_time_by_axis_1e18_per_ohm_m_s": {"a": {"300 K": [0.096, 0.91, 6.9, 28], "600 K": [0.073, 0.71, 5.8, 27], "900 K": [0.059, 0.5, 4.4, 24]}, "c": {"300 K": [0.02, 0.19, 1.4, 5.2], "600 K": [0.015, 0.14, 1.1, 5.2], "900 K": [0.012, 0.098, 0.83, 5.0]}}, "undoped_seebeck_coefficient_microvolt_per_K": {"600 K": -157, "900 K": -156}, "undoped_seebeck_coefficient_with_scattering_by_density_of_states_microvolt_per_K": {"600 K": -336, "900 K": -289}, "undoped_seebeck_coefficient_by_axis_microvolt_per_K": {"a": {"600 K": -153, "900 K": -157}, "c": {"600 K": -194, "900 K": -144}}, "undoped_conductivity_over_relaxation_time_1e18_per_ohm_m_s": {"600 K": 0.00096, "900 K": 0.025}, "undoped_conductivity_over_relaxation_time_by_axis_1e18_per_ohm_m_s": {"a": {"600 K": 0.0013, "900 K": 0.035}, "c": {"600 K": 0.00028, "900 K": 0.0069}}, "undoped_carriers_of_each_sign_per_cm3": {"600 K": 7100000000000000.0, "900 K": 2.4e+17}, "fermi_level_below_the_valence_band_top_eV": {"300 K": [-0.05, 0.02, 0.14, 0.35], "600 K": [-0.17, -0.05, 0.11, 0.33], "900 K": [-0.33, -0.15, 0.04, 0.29]}, "conductivity_mass_in_electron_masses": {"300 K": [0.4, 0.42, 0.55, 1.4], "600 K": [0.53, 0.54, 0.67, 1.4], "900 K": [0.75, 0.76, 0.88, 1.6]}, "seebeck_mass_in_electron_masses": {"300 K": [0.43, 0.45, 0.55, 1.3], "600 K": [0.53, 0.54, 0.63, 1.3], "900 K": [0.7, 0.71, 0.79, 1.3]}, "highest_power_factor_over_relaxation_time_1e10_W_per_m_K2_s": {"300 K": 3.2, "600 K": 11, "900 K": 21}, "doping_at_that_power_factor_per_cm3": {"300 K": 1e+21, "600 K": 1e+21, "900 K": 1e+21}, "seebeck_coefficient_at_that_power_factor_microvolt_per_K": {"300 K": 39, "600 K": 75, "900 K": 108}, "with_a_coefficient_of_at_least_100_microvolt_per_K": {"highest_power_factor_over_relaxation_time_1e10_W_per_m_K2_s": {"300 K": 3.0, "600 K": 9.5}, "doping_at_that_power_factor_per_cm3": {"300 K": 3e+19, "600 K": 3e+20}, "seebeck_coefficient_at_that_power_factor_microvolt_per_K": {"300 K": 127, "600 K": 101}}, "gap_of_these_bands_eV": 0.83}, "structure": {"cell": {"a": 5.131, "c": 18.069}, "sites": [["Ba", "2a", 0, 0, 0], ["Ba", "2a", 0, 0, 0.3591], ["Ba", "4b", 0, 0.5, 0.1623], ["Sb", "2a", 0, 0, 0.8057], ["P", "2a", 0, 0, 0.536], ["O", "2a", 0, 0, 0.1414]], "relaxed_in": "r²SCAN+rVV10", "starting_structure": "a calculated one from the Alexandria database"}, "ground_state": {"method": "r²SCAN+rVV10", "program": "dft", "energy_above_hull_meV_per_atom": 2, "magnetic_order": "none"}, "notes_on_the_results": {"notes": ["The undoped crystal's own electrons and holes change the coefficient by 10 μV/K or more up to 10¹⁸ per cm³ at 900 K, and the second set's often at heavier doping and lower temperature too. Those values hang on the gap, and on giving electrons and holes the same relaxation time. r²SCAN usually makes a gap too narrow. HSE06 gives these bands a gap of 1.07 eV.", "The bands have a gap of 0.83 eV, against a gap of 0.94 eV without spin–orbit coupling.", "Within 0.3 eV of their top, the valence bands have maxima at the zone-boundary point k = (0, 0, 1) (one valley) and at the zone-boundary point k = (0, 0, 1) (one valley, 0.23 eV lower). Here k is in the reciprocal axes of the conventional cell. Valleys with a barrier of under 15 meV between them count as one. Where two bands cross, the interpolation can make the crossing look like a valley.", "The sums count the calculated bands' states within 1.2 eV of the band edges, with BoltzTraP2's limit on the Fermi function's argument (fd._FD_XMAX) set to 60. For the second set, our script finds the mean squared velocity at each energy in bins of 0.005 meV, on up to eight randomly shifted k-meshes.", "BoltzTraP2 interpolated the bands from 167 k-points that symmetry leaves distinct, and misses further points near the edges by about 1 meV. The crystal's lattice planes lie up to 9.0 Å apart, so each k-point near a band edge was put on a line of 16 across the zone, at right angles to those planes. As a check, the sums were repeated with lines of half as many, and with a Fourier series that is smoother from one line to the next, each time with other random shifts. That changes the given tables of Seebeck coefficients and conductivities by 2% or less, with a coefficient's size taken as at least 86 μV/K and at most 500.", "The undoped values hang on the gap, and the coefficient above all on the assumption that electrons and holes have the same relaxation time. At 600 K they hold only for a perfect crystal, since a real one's defects can outnumber so few carriers. At 300 K so few carriers cross the gap that they aren't given.", "The highest power factor is sought among the dopings of 10¹⁷ to 10²¹ per cm³ that give the coefficient the carriers' own sign, and leave the Fermi level within 0.5 eV of the gap. At 300, 600 and 900 K it is still rising at one of those limits. At 300 and 600 K its coefficient is under 100 μV/K in size, so the carriers' own conduction of heat would leave a poor thermoelectric."]}, "run_times": {"this_property": ["r²SCAN single point, 2 runs (7 atoms): 9 s (75 k-points) and 14 s (200 k-points) on 4 vCPUs (AMD EPYC).", "r²SCAN single point with band energies, 2 runs (7 atoms, 100 k-points): 11 s (bands at 3 k-points) and 23 s (bands at 60 k-points) on 4 vCPUs (AMD EPYC).", "r²SCAN+SOC single point with band energies, 2 runs (7 atoms, 72 k-points): 17 s (bands at 27 k-points) and 25 s (bands at 38 k-points) on 16 vCPUs (Intel Xeon).", "r²SCAN+SOC single point with band energies (7 atoms, 72 k-points, bands at 11 k-points): 43 s on 4 vCPUs (Intel Xeon).", "r²SCAN+SOC single point with band energies (7 atoms, 72 k-points, bands at 121 k-points): 4.2 min on 4 vCPUs (Intel Xeon).", "BoltzTraP2, band interpolation and Boltzmann transport, 3 runs (7 atoms, 18 bands): from 17 s (167 irreducible k-points) to 20 s (98 irreducible k-points) on 4 vCPUs (AMD EPYC), summing to 54 s.", "BoltzTraP2, band interpolation and search for valleys (7 atoms, 18 bands, 52 irreducible k-points): 3 s on 4 vCPUs (AMD EPYC).", "Together these used 39 vCPU-minutes."]}}